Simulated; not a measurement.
{"formula": "Ti3WIr2", "space_group": "P4/mmm", "property": "optical response and colour of a metal", "method": {"name": "r²SCAN", "program": "dft", "known_error": "In our tests on 21 metals, its reflectance near 633 nm missed the measured one by 4 percentage points in the median, but by 19 to 28 in copper, TiN and AuAl₂, and in an earlier test by 38 in VN."}, "notes": ["The spectrum is that of independent particles, without local fields or spin–orbit coupling. The free electrons' damping isn't calculated, but taken as 0.1 eV. The transitions between bands are smeared by 0.1 eV, and their lifetimes, which would smooth peaks and dips, are left out.", "A reflectance is a flat surface's at normal incidence, and the colour is that of its mirror reflection in daylight. They and ε are means over polarisations. The film is free-standing and has that mean ε, and the sunlight is AM1.5G. The sphere is far smaller than the wavelength, and a value for a range is a mean over photon energy.", "The lowest plasmon is taken as the first energy at which ε₁ rises through zero with an ε₂ under 2, or under 5 if that zero is sharp. The strongest peak of energy loss can lie far higher. Over 8 eV ε₁ often grazes zero, so the plasmon can be many eV wide, and another zero could have counted. Its energy hasn't been tested against measurement."], "values": {"unscreened_plasma_energy_of_free_electrons_eV": 3.85, "least_unscreened_plasma_energy_over_polarisations_eV": 2.8, "polarisation_of_plasmon_and_onset": "across c", "lowest_plasmon_eV": 13.52, "interband_onset_eV": null, "reflectance_percent": {"450 nm": 52, "550 nm": 55, "633 nm": 61, "650 nm": 62}, "permittivity_at_633_nm": {"ε1": -3.4, "ε2": 28}, "interband_ε2": {"0.5 eV": 57, "0.75 eV": 49, "1 eV": 43, "1.25 eV": 41, "1.5 eV": 45, "2 eV": 27, "3 eV": 18, "5 eV": 15}, "plasmonic_quality_−ε1/ε2_at_633_nm": 0.12, "colour_CIELAB": {"L*": 80, "a*": 2, "b*": 3, "C*": 4}, "sunlight_absorbed_by_an_opaque_piece_percent": 39, "daylight_through_a_10_nm_film_percent": 18, "width_of_hyperbolic_range_eV": 0.0, "absorption_of_a_small_sphere_in_water_um2_per_um3": {"400 to 700 nm": 11, "700 to 1350 nm": 3.1}, "mean_interband_ε2_from_800_to_2500_nm": 46}, "structure": {"cell": {"a": 3.121, "c": 9.338}, "sites": [["Ti", "1a", 0, 0, 0], ["Ti", "2g", 0, 0, 0.3358], ["W", "1d", 0.5, 0.5, 0.5], ["Ir", "2h", 0.5, 0.5, 0.1608]], "relaxed_in": "r²SCAN", "starting_structure": "a calculated one from the Alexandria database"}, "ground_state": {"method": "r²SCAN", "program": "dft", "energy_above_hull_meV_per_atom": 57, "magnetic_order": "none"}, "notes_on_the_results": {"notes": ["The free electrons' plasma energy is 3.85 eV (4.3 across c and 2.8 along c). The plasmon is given for light polarised across c, where the crystal conducts best. That polarisation's ε₁ first rises through zero at 0.78 eV, but with an ε₂ of 62 that is too damped to count as a plasmon. The lowest zero that is sharp, or has little loss, is the plasmon at 13.52 eV.", "Up to 8 eV, the mean ε₂ of the transitions between bands has a local peak of 22 at 4.0 eV. For light polarised across c, the ε₂ of the transitions between bands is already over 1 at 0.3 eV, the lowest energy that is looked at, so no onset is given. A clear window, in which it stays under 1 just above the plasmon, is looked for only where the plasmon lies under 5 eV.", "At 633 nm, depending on the polarisation, it reflects 59% across c and 65% along c, a contrast of 6 points.", "The absorption of a small sphere of it in water has no strong, clear peak between 0.5 and 5 eV, but rises to 34 μm² per μm³ by 5 eV. The sphere's plasmon needs ε₁ near −3.5 and a small ε₂.", "From 0.40 eV to 0.77 eV, ε₁ is negative for one polarisation and positive for another, and that is the widest of several such stretches. But to count as hyperbolic it has to be larger in size than ε₂ in both, and no such range is 0.05 eV wide. Within that stretch it comes nearest at 0.50 eV, where ε is −32 + 82i across c and 17 + 42i along c.", "The remaining notes are on the crystal's structure and ground state.", "The crystal lies 57 meV per atom above another structure of this formula, one built by analogy with a form of Ti₃MoIr₂, in space group Cmmm."]}, "run_times": {"this_property": ["r²SCAN single point with independent-particle optics (6 atoms, 726 k-points, 363-point k-mesh for the optics, 103 bands, k·p interpolation between the k-points): 83 s on 4 vCPUs (Intel Xeon)."]}}